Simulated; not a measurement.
{"formula": "YCuF5", "space_group": "C2/c", "property": "magnetic ground state among collinear orders", "method": {"name": "r²SCAN", "program": "dft", "known_error": "On insulators without a U in our tests, it told rightly whether a magnet has a net moment or is an antiferromagnet in 124 of 135, missed measured ordered moments by 0.4 μB on average, and gave an order to 9 of 22 that really have none. Its competing phases and elements may have used one too. Put on one zero, their energies agreed within 0.13 meV per atom in nine of ten, but about one magnetic run in fifty ended in another state."}, "notes": ["The moments are spins alone, and a site's is that within a sphere whose radius is about 0.4 of its atom's shortest bond.", "A label such as F3 counts that element's sites, in the structure's order."], "caution": "Some of these results are doubtful; see the notes after them.", "structure": {"cell": {"a": 8.7, "b": 7.006, "c": 7.213, "beta": 113.21}, "sites": [["Y", "4e", 0, 0.4404, 0.25], ["Cu", "4a", 0, 0, 0], ["F", "4e", 0, 0.1115, 0.25], ["F", "8f", 0.0156, 0.3244, 0.9635], ["F", "8f", 0.2305, 0.0389, 0.6238]], "relaxed_in": "r²SCAN", "starting_structure": "a calculated one from the Alexandria database"}, "values": {"magnetic_order": "antiferromagnetic", "kind_of_order_is_decided_in_this_method": true, "net_moment_μB_per_formula_unit": 0.0, "site_moments_μB": {"Cu": [0.77, -0.77], "F3": [0.05, -0.05]}, "list_of_orders": [{"order": "spins opposed in all of the Cu–Cu pairs at 3.61 Å and all at 5.58 Å", "energy_meV_per_magnetic_atom": -11.4}, {"order": "the ground state's order (spins opposed in all of the Cu–Cu pairs at 3.61 Å and none at 5.58 Å)", "energy_meV_per_magnetic_atom": -11.4}, {"order": "spins opposed in all of the Cu–Cu pairs at 3.61 Å and half at 5.58 Å", "energy_meV_per_magnetic_atom": -10.2}, {"order": "spins opposed in half of the Cu–Cu pairs at 3.61 Å and none at 5.58 Å", "energy_meV_per_magnetic_atom": -5.7}, {"order": "parallel spins", "energy_meV_per_magnetic_atom": 0}]}, "ground_state": {"method": "r²SCAN", "program": "dft", "energy_above_hull_meV_per_atom": 61}, "notes_on_the_results": {"notes": ["By their coarse meshes of k-points, the list's energies can be several meV off.", "Spins are opposed in all of the Cu–Cu pairs at 3.61 Å. The spins form alternating (001) layers, 3.3 Å apart.", "This is the lowest state found from 11 collinear starts. The list's distances and energies, per Cu, are from rougher runs with fewer k-points, on the structure relaxed from parallel spins. With the two compared states relaxed and with the full k-points, this state lies 11.9 meV per Cu below parallel spins. The list leaves out further states, from −5.7 up.", "Without a U, the gap in r²SCAN of a compound with moments on an open d shell can be several times too narrow."]}}